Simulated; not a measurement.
{"molecule": "SiHMe(OEt)", "what": "The cross section and rate for the ionisation of ethoxohydrido(methyl)silicon by electrons, with its polarisability, in the gas", "formula": "C3H9OSi", "ligands": {"Me": "methyl", "OEt": "ethoxo"}, "about": "Each species is calculated as one molecule in vacuum, in its lowest form found. Molecules are chosen to fill series, and some have never been made.", "series": ["The ions of SiHMe(OEt)ₙ, in the gas"], "method": {"structure": "The lowest form found of the neutral, a doublet, from starts that the learned potential OrbMol-v2 proposed. It was relaxed in ωB97X-D3(BJ), in PySCF.", "cross_section": "The binary-encounter-Bethe (BEB) model of Kim and Rudd (Phys. Rev. A 50, 3954), a formula with no fitted constant, on the binding and kinetic energies of Hartree–Fock orbitals from PySCF 2.15.1. Those are in def2-TZVP. The level with the largest share (97%) of the orbital that ωB97X-D3(BJ)'s ion lacks is moved to ωB97M-V's vertical ionisation energy, as is any that lies above that, and the others keep Hartree–Fock's energies, which are often too deep. The rates depend strongly on those levels, so they're rougher than the peak. It's the total over all the ions that a collision gives, but leaves out excitation followed by autoionisation. Orbitals of like energies are listed together. Atoms beyond Ne have that basis uncontracted, and SBKJC core potentials, after Huo and Kim (Chem. Phys. Lett. 319, 576). Ionisation from those cores is left out.", "on_G₀W₀'s_levels": "The same sum, on ωB97X-D3(BJ)'s orbitals in that basis, with their binding energies from PySCF's G₀W₀ (density-fitted, by analytic continuation), and with no level moved. Each estimates a band of the photoelectron spectrum, without spin–orbit coupling, though beyond about 20 eV a real band often breaks up into satellites. Levels that DFT puts deeper than 40 eV only keep DFT's energies, and are marked so. A level's make-up is Löwdin's, in the free atoms' orbitals. Each spin has levels of its own, which only roughly stand for the ion's multiplets.", "dipole_and_polarisability": "ωB97M-V without its VV10 term, in PySCF, with all electrons in x2c-TZVPPall and diffuse functions. The polarisability is the electronic part alone, from the dipole in small static fields."}, "checks_against_measurements": ["On 13 measured peak cross sections of main-group molecules (etchants, CO2 and halides of Si, Ga, Ge and Sn), BEB on Hartree–Fock's levels is off by a mean of 1.54 Å² (20.6%), and it misses the limits that were set beforehand (20% in values, 50% in their differences, and 85% of those with the right sign). Its mean signed error is -9.8%, and its largest is 3.71 Å². Its differences between related molecules are 38% off, and 10 of the 11 that are clearly not zero have the right sign. On those 13, BEB on G₀W₀'s levels is off by 22.7%, and misses the limits too. On 7 more (alcohols, oxides of nitrogen and C2H2), which are too few to judge, the two are off by 12.5% and 20.6%, or 16.1% and 19.5% with a rough value for SiMe4.", "The rates, and the cross sections away from the peak, aren't checked.", "On 240 measured photoelectron bands up to 20 eV, of 50 small closed-shell molecules with no metal (matched in order), G₀W₀ is off by a mean of 0.24 eV (1.6%) and at most 1.0 eV, which passes the limit of 3% that was set beforehand. On 58 measured first bands of closed shells, many with heavy atoms, G₀W₀ is off by a mean of 0.15 eV (1.3%) and at most 0.5 eV, which passes the limit of 3% that was set beforehand. Radicals' aren't checked.", "On 16 measured polarisabilities (of hydrides, halides, three metallocenes and OsO4), ωB97M-V is off by a mean of 0.31 Å³ (3.6%), which passes the limit of 6% that was set beforehand, as do its trends. It had no case like this one, so this counts as unchecked."], "vertical_ionisation_energy_eV": {"ωB97M-V": 7.37, "PBE0-D3(BJ)": 7.54, "r²SCAN-D4": 7.54, "B2GP-PLYP-D3(BJ)": 7.46, "CCSD(T)": 7.49}, "Hartree–Fock_orbitals_[binding_eV,kinetic_eV,electrons]": [[8.5, 21.4, 1, "moved to the ionisation energy"], [11.9, 33.0, 1], [12.2, 35.9, 1], [12.2, 40.7, 1], [12.6, 33.4, 1], [12.9, 44.3, 2], [14.2, 32.0, 3], [14.5, 34.3, 1], [14.9, 26.6, 3], [15.2, 25.2, 1], [15.7, 29.0, 1], [15.9, 38.7, 1], [16.0, 34.7, 1], [16.5, 27.9, 1], [17.7, 31.2, 2], [19.0, 35.7, 1], [19.5, 32.9, 1], [22.8, 38.8, 2], [25.6, 31.8, 2], [27.5, 38.7, 2], [36.6, 68.3, 2], [305.8, 435.9, 6], [559.1, 794.4, 2]], "BEB_cross_section_Å²": {"8 eV": 0.11, "10 eV": 0.464, "12 eV": 0.769, "15 eV": 1.75, "20 eV": 4.56, "30 eV": 8.85, "50 eV": 12.4, "70 eV": 13.2, "100 eV": 12.8, "200 eV": 10.2, "500 eV": 5.96, "1000 eV": 3.61}, "its_peak": {"eV": 74, "Å²": 13.2}, "BEB_rate_coefficient_for_Maxwellian_electrons_m³_per_s": {"kT = 2 eV": {"value": 5.4e-16, "with_the_methods'_highest_and_lowest_ionisation_energies": [4.8e-16, 5.4e-16]}, "kT = 3 eV": {"value": 3.2e-15, "with_the_methods'_highest_and_lowest_ionisation_energies": [3e-15, 3.2e-15]}, "kT = 5 eV": {"value": 1.8e-14, "with_the_methods'_highest_and_lowest_ionisation_energies": [1.7e-14, 1.8e-14]}, "kT = 10 eV": {"value": 9e-14, "with_the_methods'_highest_and_lowest_ionisation_energies": [8.9e-14, 9e-14]}}, "on_G₀W₀'s_levels": {"G₀W₀_levels_[binding_eV,kinetic_eV,electrons,make-up]": [[7.8, 23.2, 1, "56% Si 3p"], [10.9, 47.0, 1, "54% O 2p, 24% H 1s"], [11.2, 46.4, 1, "50% O 2p, 26% H 1s"], [11.3, 38.7, 1, "33% O 2p, 26% H 1s"], [11.7, 37.0, 1, "29% H 1s, 28% O 2p"], [11.9, 39.0, 2, "46% C 2p, 24% O 2p"], [13.5, 33.0, 3, "45% C 2p, 34% H 1s"], [13.7, 32.5, 1, "46% C 2p, 36% H 1s"], [14.2, 27.7, 3, "57% C 2p, 35% H 1s"], [14.4, 25.4, 1, "57% C 2p, 33% H 1s"], [14.6, 36.8, 2, "55% C 2p, 24% O 2p"], [15.0, 26.2, 1, "34% C 2p, 28% H 1s"], [15.3, 26.2, 1, "32% C 2p, 27% H 1s"], [16.3, 29.6, 2, "54% C 2p, 22% H 1s"], [17.7, 33.4, 2, "32% O 2p, 29% C 2p"], [20.6, 40.2, 2, "33% C 2s, 30% H 1s"], [22.6, 32.6, 2, "51% C 2s, 36% H 1s"], [24.3, 39.8, 2, "51% C 2s, 25% H 1s"], [31.0, 68.3, 2, "64% O 2s"], [279.8, 435.5, 6, "99% C 1s", "DFT's"], [522.8, 793.8, 2, "100% O 1s", "DFT's"]], "BEB_cross_section_Å²": {"8 eV": 0.0266, "10 eV": 0.323, "12 eV": 0.714, "15 eV": 2.06, "20 eV": 5.34, "30 eV": 10.1, "50 eV": 13.8, "70 eV": 14.6, "100 eV": 14.1, "200 eV": 11.1, "500 eV": 6.47, "1000 eV": 3.91}, "its_peak": {"eV": 72, "Å²": 14.6}, "BEB_rate_coefficient_for_Maxwellian_electrons_m³_per_s": {"kT = 2 eV": 4.7e-16, "kT = 3 eV": 3.3e-15, "kT = 5 eV": 2e-14, "kT = 10 eV": 1e-13}, "agreement": "Its first level, at 7.81 eV, is 6% above ωB97M-V's vertical ionisation energy. Its peak is 11% above that on Hartree–Fock's levels, and its rate at kT = 3 eV is 3% above theirs."}, "in_ωB97M-V": {"dipole_moment_D": 0.52, "mean_polarisability_Å³": 11.4}, "atoms_in_ωB97X-D3(BJ)_Å": "Si 0.000 0.000 0.000; H -1.480 0.160 -0.217; C 0.360 -1.016 1.526; H 1.444 -1.144 1.668; H -0.099 -2.013 1.441; H -0.050 -0.515 2.418; C 0.697 3.893 0.169; C 0.391 2.613 -0.586; O 0.661 1.493 0.251; H 0.066 3.973 1.068; H 1.751 3.910 0.485; H 0.509 4.771 -0.470; H 1.011 2.544 -1.498; H -0.668 2.599 -0.906", "run_times": ["ωB97X-D3(BJ) relaxations of a neutral species, with its vibrations, and its single points in four functionals and with spin–orbit coupling, and its ions at that structure, its Hartree–Fock orbitals and its dipole in small fields, in PySCF (14 atoms): 969 s on 4 vCPUs (AMD EPYC).", "ωB97X-D3(BJ) single points of a neutral and its cation, with the neutral's Hartree–Fock orbitals and G0W0 levels, in PySCF (14 atoms): 54 s on 4 vCPUs (AMD EPYC)."]}